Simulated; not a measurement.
{"stack_from_the_bottom_up": "Cu(111) | Mo-terminated Mo3Al(001)", "subject": "The electrical resistance and the adhesion of a clean, sharp join of two conductors, as at the floor of a via in a chip's wiring.", "series": ["Sharp joins with Cu(111) (what changes is the other conductor, and with it the match of the lattices)", "Sharp joins with Mo-terminated Mo3Al(001) (what changes is the other conductor, and with it the match of the lattices)"], "method": {"structure": "Plane-wave PAW r²SCAN in our DFT code, at 0 K, with a smooth cutoff centred on 450 eV and no spin–orbit coupling. The slab has 148 atoms and 99 Å², with vacuum beyond it and a dipole correction. Its crystals share one plane lattice, at which each bulk was relaxed along the normal. Each lead's outer planes keep that bulk's spacing, and the upper ones move as one block. The rest was relaxed with 10 k-points in the plane and 0.2 eV of Gaussian smearing, without spin.", "search": "The learned potentials PET-MAD-XS and PET-MAD proposed forms, in 720 relaxations and short anneals. Those varied each crystal's translation and twin, and the number of each lead's atoms at its face (by whole formula units), which come from or go to its bulk. 2 of 2 independent searches ended within 0.01 J/m² of PET-MAD's lowest. r²SCAN relaxed 6 forms, and the lowest that kept both leads' crystals whole is given. The faces, their terminations and orientation, and the repeat were chosen, and not searched. The interfaces were kept sharp, so mixing and reaction weren't tried.", "resistance": "Landauer transmission at zero bias between two semi-infinite perfect crystals, from plane-wave PAW DFT in our DFT code, in r²SCAN, PBEsol and LAK (the meta-GGA of Lebeda, Aschebrock and Kümmel), all on one structure. The junction's potential comes from a slab of 334 atoms, with about 15 Å or more of each crystal, k-points that span 38 Å or more, a Gaussian smearing of 0.1 eV and no search for lower electronic states. Each crystal's potential comes from a bulk run of its own. The plane waves fade out smoothly around 450 eV in r²SCAN, 360 eV in PBEsol and 570 eV in LAK. The conductance per area, G, is averaged over the electrons' energies at 300 K, with the atoms at rest, and is summed over 62 inequivalent k-points in r²SCAN, on a fixed mesh of 20×6. With G₁ and G₂ the perfect crystals' ballistic conductances, the specific resistance is 1/G − (1/G₁ + 1/G₂)/2, a formula that takes the arriving electrons' directions to be randomised. 1 fΩ m² is 10⁻¹⁵ Ω m².", "adhesion": "The work of adhesion parts two materials. A bare lead is left with a perfect, pure face, for which any atoms come from or go to its bulk. Each half keeps the stack's plane lattice, and was shaken and relaxed by r²SCAN, with no search for reconstructions. The energies are single points with 18 k-points and 0.15 eV of smearing, extrapolated to none, each with a search for lower electronic states, which tries other magnetic orders in r²SCAN only. PBEsol and RPBE use r²SCAN's structures, scaled evenly to their own mean volume of the two leads."}, "checks_and_errors": {"resistance": "This method missed its lab check. On sharp joins of 27 pairs of elemental metals, the main method differed from the resistances measured in cold, mostly sputtered multilayers by a factor of 1.8 on average, with 16 too high, and several off by over threefold. A magnet counted by a quarter of the sum of its two spins' resistances. Without the 4 pairs that mix most in those samples the mean factor was 1.6. Where two pairs' measurements differ by over 75%, it ordered them rightly 83% of the time. Through a layer of h-BN it was many orders of magnitude under the one measurement, whose transferred sheet may not have been in clean contact. We found no usable measurement for a conducting liner, a residue or a compound's join. As a second code, SIESTA with TBtrans repeated 88 of our smaller junctions in PBEsol, on the same structures and by the same formula. Of those, 53 had a liner or residue, and 81 were drawn at random. It gave no result on 2 more. It hadn't finished 2 more. Our DFT code's whole resistance differed from SIESTA's by a median 1.9%, and by at most 17%.", "adhesion": "Works of adhesion missed our lab check, on 12 similar pairs, nearly all with Cu. Clean cells at 0 K differed from the measurements, most of which were made hot, by 99% of their size on average (10 too high).", "our_tests_of_these_stacks": "In 12 stacks, longer leads with refined k-points moved the resistance by under 4%, but by 9% through graphene. In eight, denser k-points moved the work by under 1%. Relaxing 4 Å more of each lead moved the work by up to 3%, and the resistance by up to 4% in six joins and by 5, 9 and 21% through three crystalline films. In 12 joins drawn at random, a search of twice the effort from another seed found a form over 0.01 J/m² lower once, by 0.02 J/m². Another orientation can change both values far more. ", "limits": "A real join is often rough, mixed or contaminated. A small repeat has no widely spaced misfit dislocations, and fixes the crystals' orientation and strain."}, "layers_in_r²SCAN": {"lower Cu": {"crystal": "fcc", "surface_cells": 18, "principal_strains_in_the_plane_percent": [1.3, -2.1], "strain_along_the_normal_percent": 0.3}, "upper Mo3Al": {"crystal": "A15", "surface_cells": 4, "principal_strains_in_the_plane_percent": [2.2, -1.3], "strain_along_the_normal_percent": -0.2, "least_angle_between_its_closest_rows_and_those_of_the_crystal_below_deg": 0}, "atoms_added_to_the_lower_and_the_upper_lead's_perfect_face": [-6, 0]}, "resistance": {"by_method": {"r²SCAN": {"specific_resistance_fOhm_m2": 2.19, "conductance_per_fOhm_m2": 0.2855, "perfect_crystal's_ballistic_conductance_per_fOhm_m2": {"lower Cu": 1.11, "upper Mo3Al": 0.576}, "percent_of_channels_reflected": {"lower Cu": 74.4, "upper Mo3Al": 50.4}, "percent_that_must_reflect_for_want_of_a_channel_at_the_same_wavevector_of_this_cell": {"lower Cu": 48.0, "upper Mo3Al": 0.0}, "change_in_the_resistance_on_every_other_k_point_percent": 1.0}, "PBEsol": {"specific_resistance_fOhm_m2": 2.26, "conductance_per_fOhm_m2": 0.2782, "perfect_crystal's_ballistic_conductance_per_fOhm_m2": {"lower Cu": 1.11, "upper Mo3Al": 0.562}, "percent_of_channels_reflected": {"lower Cu": 75.0, "upper Mo3Al": 50.5}, "percent_that_must_reflect_for_want_of_a_channel_at_the_same_wavevector_of_this_cell": {"lower Cu": 50.0, "upper Mo3Al": 0.0}, "change_in_the_resistance_on_every_other_k_point_percent": 2.1}, "LAK": {"specific_resistance_fOhm_m2": 2.11, "conductance_per_fOhm_m2": 0.294, "perfect_crystal's_ballistic_conductance_per_fOhm_m2": {"lower Cu": 1.11, "upper Mo3Al": 0.595}, "percent_of_channels_reflected": {"lower Cu": 73.6, "upper Mo3Al": 50.6}, "percent_that_must_reflect_for_want_of_a_channel_at_the_same_wavevector_of_this_cell": {"lower Cu": 46.0, "upper Mo3Al": 0.0}, "change_in_the_resistance_on_every_other_k_point_percent": -0.4}}, "range_across_methods_as_percent_of_their_mean": 6.6, "what_it_adds_to_a_via_of_10_by_10_nm_in_r²SCAN_ohm": 21.9, "specific_resistance_if_the_join_scattered_every_electron_at_random_from_r²SCAN's_leads_fOhm_m2": 1.32}, "adhesion": {"lower Cu | upper Mo3Al": {"work_of_adhesion_J_m2": {"r²SCAN": 3.64, "PBEsol": 3.88, "RPBE": 2.92}, "work_functions_of_the_parted_faces_in_r²SCAN_eV": {"lower half": 4.87, "upper half": 4.17}}}, "bonds_and_charges_in_r²SCAN": {"lower Cu | upper Mo3Al": {"spacing_of_the_two_first_layers_A": 0.86, "their_ranges_of_heights_A": [0.19, 0.01], "pairs_of_the_two_materials": {"Cu-Al": {"shortest_A": 2.43, "within_3.04_A": {"per_nm2": 8.1, "mean_A": 2.46}}, "Cu-Mo": {"shortest_A": 2.57, "within_3.32_A": {"per_nm2": 58.7, "mean_A": 2.83}}}, "atoms_at_the_interface": {"lower Cu": {"Cu": {"atoms": 12}}, "upper Mo3Al": {"Mo": {"atoms": 4}}}}, "the leads' deeper relaxed planes": {"lower Cu": {"Cu": {"atoms": 36}}, "upper Mo3Al": {"Al": {"atoms": 8}, "Mo": {"atoms": 24}}}}, "structure": {"about": "The relaxed slab. Its first 36 atoms and its next 28 are perfect crystal, which the lower and the upper lead continue.", "cell_A": [[5.0014, 0.0, 0.0], [-0.6321, 19.7456, 0.0], [0.0, 0.0, 32.0]], "atoms_A": [["Cu", -0.068, 3.0, 8.57], ["Cu", 3.752, 5.194, 8.57], ["Cu", 2.57, 7.388, 8.57], ["Cu", 1.388, 9.582, 8.57], ["Cu", 0.207, 11.776, 8.57], ["Cu", 4.027, 13.97, 8.57], ["Cu", 2.845, 16.164, 8.57], ["Cu", 1.663, 18.358, 8.57], ["Cu", 1.114, 0.806, 8.57], ["Cu", 2.433, 3.0, 8.57], ["Cu", 1.251, 5.194, 8.57], ["Cu", 0.069, 7.388, 8.57], ["Cu", 3.889, 9.582, 8.57], ["Cu", 2.707, 11.776, 8.57], ["Cu", 1.526, 13.97, 8.57], ["Cu", 0.344, 16.164, 8.57], ["Cu", 4.164, 18.358, 8.57], ["Cu", 3.614, 0.806, 8.57], ["Cu", 3.666, 3.75, 6.5], ["Cu", 2.484, 5.944, 6.5], ["Cu", 1.303, 8.138, 6.5], ["Cu", 0.121, 10.332, 6.5], ["Cu", 3.941, 12.526, 6.5], ["Cu", 2.759, 14.72, 6.5], ["Cu", 1.577, 16.914, 6.5], ["Cu", 0.396, 19.108, 6.5], ["Cu", 4.848, 1.556, 6.5], ["Cu", 1.165, 3.75, 6.5], ["Cu", -0.016, 5.944, 6.5], ["Cu", 3.803, 8.138, 6.5], ["Cu", 2.622, 10.332, 6.5], ["Cu", 1.44, 12.526, 6.5], ["Cu", 0.258, 14.72, 6.5], ["Cu", 4.078, 16.914, 6.5], ["Cu", 2.897, 19.108, 6.5], ["Cu", 2.347, 1.556, 6.5], ["Al", 2.303, 11.016, 21.765], ["Al", 2.145, 15.953, 21.765], ["Al", 2.619, 1.144, 21.765], ["Al", 2.461, 6.08, 21.765], ["Mo", -0.163, 9.784, 21.765], ["Mo", -0.321, 14.72, 21.765], ["Mo", -0.479, 19.657, 21.765], ["Mo", -0.005, 4.848, 21.765], ["Mo", -0.232, 12.249, 21.765], ["Mo", -0.39, 17.185, 21.765], ["Mo", 0.084, 2.376, 21.765], ["Mo", -0.074, 7.312, 21.765], ["Mo", 2.382, 8.548, 23.0], ["Mo", 2.224, 13.485, 23.0], ["Mo", 2.066, 18.421, 23.0], ["Mo", 2.54, 3.612, 23.0], ["Al", -0.118, 8.548, 24.232], ["Al", -0.277, 13.485, 24.232], ["Al", -0.435, 18.421, 24.232], ["Al", 0.04, 3.612, 24.232], ["Mo", 1.052, 11.022, 24.232], ["Mo", 0.894, 15.958, 24.232], ["Mo", 1.368, 1.149, 24.232], ["Mo", 1.21, 6.086, 24.232], ["Mo", 3.554, 11.011, 24.232], ["Mo", 3.396, 15.947, 24.232], ["Mo", 3.87, 1.138, 24.232], ["Mo", 3.712, 6.074, 24.232], ["Cu", 1.313, 1.058, 14.743], ["Cu", 3.763, 6.144, 14.731], ["Cu", 1.076, 11.016, 14.767], ["Cu", 0.826, 15.924, 14.752], ["Cu", 3.855, 1.085, 14.75], ["Cu", 0.04, 3.54, 14.615], ["Cu", 1.221, 6.107, 14.735], ["Cu", -0.067, 8.644, 14.626], ["Cu", 3.622, 11.076, 14.752], ["Cu", -0.282, 13.509, 14.577], ["Cu", 3.373, 15.985, 14.763], ["Cu", -0.496, 18.353, 14.615], ["Cu", 2.54, 1.581, 12.696], ["Cu", 1.328, 3.73, 12.666], ["Cu", 0.03, 5.837, 12.635], ["Cu", 3.764, 7.982, 12.697], ["Cu", 2.552, 10.171, 12.784], ["Cu", 1.503, 12.471, 12.838], ["Cu", 0.428, 14.695, 12.637], ["Cu", 4.334, 16.901, 12.675], ["Cu", 3.101, 19.141, 12.782], ["Cu", 0.035, 1.609, 12.678], ["Cu", 3.744, 3.731, 12.669], ["Cu", 2.53, 5.856, 12.65], ["Cu", 1.323, 7.991, 12.771], ["Cu", 0.068, 10.186, 12.685], ["Cu", 3.968, 12.382, 12.636], ["Cu", 2.893, 14.619, 12.814], ["Cu", 1.854, 16.946, 12.809], ["Cu", 0.653, 19.155, 12.707], ["Cu", 1.241, 2.249, 10.613], ["Cu", 0.026, 4.428, 10.602], ["Cu", 3.813, 6.627, 10.6], ["Cu", 2.601, 8.822, 10.644], ["Cu", 1.412, 11.026, 10.672], ["Cu", 0.264, 13.212, 10.641], ["Cu", 4.114, 15.419, 10.646], ["Cu", 2.982, 17.633, 10.659], ["Cu", 2.441, 0.067, 10.628], ["Cu", 3.737, 2.252, 10.612], ["Cu", 2.526, 4.438, 10.591], ["Cu", 1.313, 6.634, 10.613], ["Cu", 0.112, 8.807, 10.636], ["Cu", 3.905, 10.997, 10.618], ["Cu", 2.745, 13.229, 10.654], ["Cu", 1.637, 15.443, 10.646], ["Cu", 0.495, 17.628, 10.646], ["Cu", 4.933, 0.064, 10.654], ["Mo", 2.423, 8.568, 15.561], ["Mo", 2.218, 13.491, 15.567], ["Mo", 2.015, 18.402, 15.564], ["Mo", 2.541, 3.602, 15.558], ["Al", 2.325, 11.023, 16.857], ["Al", 2.123, 15.95, 16.858], ["Al", 2.6, 1.138, 16.848], ["Al", 2.478, 6.079, 16.836], ["Mo", -0.157, 9.806, 16.921], ["Mo", -0.342, 14.727, 16.906], ["Mo", -0.505, 19.654, 16.909], ["Mo", -0.007, 4.855, 16.883], ["Mo", -0.211, 12.251, 16.903], ["Mo", -0.398, 17.169, 16.922], ["Mo", 0.083, 2.356, 16.905], ["Mo", -0.048, 7.311, 16.896], ["Mo", 2.395, 8.551, 18.001], ["Mo", 2.224, 13.487, 18.01], ["Mo", 2.052, 18.417, 18.007], ["Mo", 2.54, 3.609, 17.994], ["Al", -0.111, 8.545, 19.329], ["Al", -0.277, 13.485, 19.329], ["Al", -0.443, 18.423, 19.333], ["Al", 0.039, 3.614, 19.32], ["Mo", 1.062, 11.021, 19.31], ["Mo", 0.89, 15.956, 19.313], ["Mo", 1.365, 1.146, 19.307], ["Mo", 1.219, 6.082, 19.297], ["Mo", 3.558, 11.014, 19.312], ["Mo", 3.386, 15.949, 19.311], ["Mo", 3.86, 1.141, 19.305], ["Mo", 3.715, 6.076, 19.298], ["Mo", 2.387, 8.548, 20.552], ["Mo", 2.224, 13.485, 20.554], ["Mo", 2.061, 18.421, 20.554], ["Mo", 2.54, 3.612, 20.55]]}, "run_times": ["r²SCAN relaxation of a bulk crystal, in our DFT code (1 atoms): 5 s on 8 vCPUs (AMD EPYC).", "r²SCAN relaxation of a bulk crystal, in our DFT code (8 atoms): 6 s on 16 vCPUs (AMD EPYC).", "r²SCAN relaxation of the bulk crystals on their common plane lattice, in our DFT code (8 atoms): 52 s on 16 vCPUs (AMD EPYC).", "search for the stack's forms with the learned potentials PET-MAD-XS and PET-MAD, 2 runs (148 atoms): 1,409 to 2,039 s each on 16 vCPUs (AMD EPYC).", "r²SCAN relaxation of the stack, in our DFT code, 5 runs (147 to 150 atoms): 27 to 32 s each on one H100.", "r²SCAN single point of a strained bulk crystal, in our DFT code (1 atoms): 64 s on 16 vCPUs (AMD EPYC).", "r²SCAN relaxation of the stack, in our DFT code (148 atoms): 405 s on 32 vCPUs (Intel Xeon).", "r²SCAN single point, in our DFT code (148 atoms): 216 s on one H100.", "r²SCAN relaxation of one of the parted halves, in our DFT code, 2 runs (64 to 90 atoms): 177 to 315 s each on 16 vCPUs (Intel Xeon).", "r²SCAN single point, in our DFT code, 2 runs (64 to 90 atoms): 2,129 to 2,669 s each on 16 vCPUs (Intel Xeon).", "PBEsol relaxation of a bulk crystal, in our DFT code (1 atoms): 5 s on 8 vCPUs (AMD EPYC).", "PBEsol relaxation of a bulk crystal, in our DFT code (8 atoms): 10 s on 16 vCPUs (Intel Xeon).", "PBEsol single point, in our DFT code, 2 runs (64 to 90 atoms): 245 to 363 s each on 16 vCPUs (AMD EPYC).", "RPBE relaxation of a bulk crystal, in our DFT code (1 atoms): 5 s on 8 vCPUs (AMD EPYC).", "RPBE relaxation of a bulk crystal, in our DFT code (8 atoms): 9 s on 16 vCPUs (AMD EPYC).", "RPBE single point, in our DFT code, 2 runs (64 to 90 atoms): 284 to 739 s each on 16 vCPUs (AMD EPYC).", "PBEsol single point, in our DFT code (148 atoms): 49 s on one H100.", "RPBE single point, in our DFT code (148 atoms): 46 s on one H100.", "PBEsol single point of a strained bulk crystal, in our DFT code (1 atoms): 65 s on 16 vCPUs (Intel Xeon).", "RPBE single point of a strained bulk crystal, in our DFT code (1 atoms): 63 s on 16 vCPUs (Intel Xeon Platinum 8375C).", "r²SCAN transmission in our DFT code (334 atoms): 246 s on one H100.", "PBEsol transmission in our DFT code (334 atoms): 209 s on one H100.", "LAK transmission in our DFT code (334 atoms): 343 s on one H100."]}